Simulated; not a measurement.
{"formula": "CsHgZnCl5", "space_group": "C2/c", "property": "orbital make-up of the electronic states", "method": {"name": "r²SCAN+rVV10, with Löwdin's projections of the states", "program": "our DFT code", "known_error": "In our tests on 61 crystals, our DFT code and VASP agreed within 0.05 eV on a centre and 1 point on a share nine times in ten, but another choice of orbitals often changes a share by 10 to 60% of itself, and typically moves a centre by 0.1 eV, or by 0.3 for an early metal's d and 0.7 for a metal's p."}, "notes": ["Our DFT code projects the states on free atoms' orbitals, made orthogonal by Löwdin's method, and our own script averages over energy, so counts and shares are approximate.", "A shell's centre is the mean energy of the middle 80% of its filled states, over all its element's atoms, and its marks are the means around their 10% and 90% points. Its count includes its share of the bonds, so a formally empty shell has one too.", "In our tests against measurement (in arXiv:1505.05245 and arXiv:2007.11150), r²SCAN put the d states of Zn and Cd 1.6 to 3.2 eV too high.", "Energies are from the valence-band top, and states are counted down to −17 eV. A shell may have gaps between its marks, so its centre is a mean and needn't be a level. Weight in a distant band can pull a mark far out, and the centre too.", "The shares of the highest filled and the lowest empty state are means over any states that are degenerate with them. Those within 0.3 eV can differ, since a flatter band nearby can outweigh that state.", "The empty d shell of Cs isn't projected on, so the other atoms' shares take in part of that weight.", "These states are calculated without spin–orbit coupling, which would split Cs 5p and Hg 5d.", "The remaining notes are on the crystal's structure and ground state.", "The gap of a halide in r²SCAN+rVV10 is typically 25 to 35% too narrow, by our tests."], "caution": "Some of these results are doubtful; see the notes after them.", "structure": {"cell": {"a": 9.008, "b": 12.341, "c": 9.069, "beta": 111.83}, "sites": [["Cs", "4e", 0, 0.3589, 0.25], ["Hg", "4a", 0, 0, 0], ["Zn", "4e", 0, 0.6918, 0.25], ["Cl", "4e", 0, 0.0809, 0.25], ["Cl", "8f", 0.1112, 0.2041, 0.6125], ["Cl", "8f", 0.1842, 0.4108, 0.9402]], "relaxed_in": "r²SCAN+rVV10", "starting_structure": "a calculated one from the Alexandria database"}, "values": {"filled_shells": {"Cs 5p": {"electrons_per_atom": 6.0, "centre_eV": -5.83, "lower_mark_eV": -5.9, "upper_mark_eV": -5.1}, "Hg 5d": {"electrons_per_atom": 10.0, "centre_eV": -5.23, "lower_mark_eV": -6.0, "upper_mark_eV": -3.6}, "Zn 3d": {"electrons_per_atom": 10.0, "centre_eV": -4.9, "lower_mark_eV": -5.2, "upper_mark_eV": -3.6}, "Cl 3p": {"electrons_per_atom": 5.7, "centre_eV": -1.45, "lower_mark_eV": -4.1, "upper_mark_eV": -0.4}}, "shares_within_0.3_eV_of_the_valence_band_top_percent": {"Cl 3p": 84, "Hg 5d": 11, "Zn 3d": 2, "the rest": 2}, "shares_within_0.3_eV_of_the_conduction_band_bottom_percent": {"Cl 3p": 28, "the rest": 71}, "shares_of_the_highest_filled_state_percent": {"Cl 3p": 82, "Hg 5d": 14, "Zn 3d": 2, "the rest": 3}, "shares_of_the_lowest_empty_state_percent": {"Cl 3p": 25, "the rest": 75}}, "ground_state": {"method": "r²SCAN+rVV10", "program": "our DFT code", "energy_above_hull_meV_per_atom": 38, "magnetic_order": "none"}, "notes_on_the_results": {"notes": ["The highest energy at which Cs 5p holds most of the states is −5.68 eV, with no empty range between that and the next filled states.", "The rest of the states lies in shells that aren't named, such as most elements' outer s, or in no orbital, as between the atoms. At the conduction-band bottom it is so large that the named shells are a poor description. Most metals' empty p shells aren't projected on, so their neighbours' counts and shares take in part of that weight."]}, "run_times": {"this_property": ["Our DFT code, r²SCAN+rVV10 single point with density of states (16 atoms, 48 k-points, 448-point k-mesh for the density of states): 56 s on 16 vCPUs (Intel Xeon)."]}}